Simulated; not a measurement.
{"property": "migration barrier of a dopant or an impurity", "host": "Ga2O3", "host_structure": "β-phase", "guest": "Ti", "defect": "interstitial Ti", "charge": 2, "unpaired_electrons": 0, "choice_of_charge": "A rough first look in r²SCAN tried the charges +4, +3 and +2. This one was taken as the lowest of those over part of the gap. It needn't be the stable one at a given Fermi level.", "definition": "The highest point of the lowest path that was found on which the guest can travel without end in at least one direction, counted from the defect's lowest form (a form is a relaxed local minimum), at a fixed charge and spin. As for diffusion in equilibrium, the path needn't pass through that form, though a guest that starts there has to get out of it first. The guest may take a host atom's site while that atom stays beside it (within 3.3 Å for the lowest form, unless the path has a lower one, and about 4.5 Å on the way, or 0.3 Å more in the larger cell). It leaves out the energy to form the defect, and any trapping at others.", "method": "Plane-wave PAW DFT in our DFT code, on the host's r²SCAN lattice, with the supercell fixed and all atoms free. Forms were relaxed from many starts and joined by climbing-image elastic bands, in r²SCAN at 420 eV, in 90 sites with one mean-value k-point. The search then went on from its low forms and hops in 240 sites with one mean-value k-point. In all it took 255 relaxations and 246 bands in r²SCAN. r²SCAN's barrier is from single points on the deciding structures, at 520 eV with 2×2×2 k-points. HSE06's adds to each of those the change from r²SCAN to HSE06 in the 90-site cell, where both relaxed the forms and the bands. HSE06 had no search of its own. The barrier has no spin polarisation. Single points at 420 eV, with the searches' k-points, then tested the lowest form and the highest saddle against r²SCAN's triplet and, if that lay under 2.5 eV above, against a start with opposite spins. Warnings about magnetism can come from those. A charged cell has a uniform background, and no correction, which would nearly cancel in a barrier. There is no zero-point, thermal, spin–orbit or added dispersion term.", "known_errors": "Against measured barriers of interstitials, r²SCAN missed 13 in covalent semiconductors, mostly silicon, by 0.11 eV on average (at worst 0.75 too low); 5 of H, Li and He in TiO₂, SnO₂ and In₂O₃ by 0.42 eV on average (at worst 1.15 too low); and 10 loosely measured ones, most in nitrides, by 0.43 eV on average (at worst 1.15 too low). HSE06 did about as well. None was of a halogen or in HfO₂, ZrO₂ or Al₂O₃, and a measured barrier can include trapping or be along a harder direction. The search can miss a lower form or path. A second one, with other random starts and twice the effort, moved 3 of 97 barriers by over 0.1 eV. VASP, on the same structures, came within 0.02 eV of 18 r²SCAN barriers of closed-shell defects in hosts with a gap, on average, and 0.11 at worst.", "doubts": ["Some of these results are doubtful; see the notes after them."], "migration_barrier_eV": {"r2SCAN": 1.23, "HSE06": 1.6}, "r2SCAN_barrier_is_for_travel": "along [0 0 1]", "directions": {"about": "These are r²SCAN's as relaxed, and those by extent count from form A. Directions and planes are in the conventional cell, and stand for their equivalents, which together may span more dimensions than one path does. All but the lowest had a lighter search, and so are upper bounds.", "r2SCAN_barriers_by_extent_of_travel_eV": {"along [0 0 1]": 1.26, "within the (1 0 0) plane": 1.63, "in all three dimensions": 2.13}}, "path": {"about": "Structures and energies here are r²SCAN's as relaxed, before the final single points, and energies count from form A. A letter stands for all of a form's copies by symmetry, and a hop may be taken either way. Up to five of the lowest forms are listed, with those on the path. Other atoms than those named may lie well off their sites.", "forms": {"A": {"r2SCAN_energy_eV": 0.0, "is": "Ti between the sites, with a displaced Ga atom 2.4 Å from it. Nearest to the guest are 3 O at 1.87 to 1.97 Å and 2 O at 2.29 to 2.30 Å."}, "B": {"r2SCAN_energy_eV": 0.16, "is": "Ti between the sites, with a displaced Ga atom 2.4 Å from it. Nearest to the guest are 3 O at 1.87 to 1.94 Å and 1 O at 2.20 Å."}, "C": {"r2SCAN_energy_eV": 0.38, "is": "Ti 0.6 Å from a site of Ga, with a displaced Ga atom 2.7 Å from it. Nearest to the guest are 4 O at 1.82 to 1.89 Å."}, "D": {"r2SCAN_energy_eV": 0.41, "is": "Ti between the sites. Nearest to the guest are 3 O at 1.77 to 1.91 Å and 1 O at 2.18 Å."}, "E": {"r2SCAN_energy_eV": 0.48, "is": "Ti between the sites. Nearest to the guest are 3 O at 1.84 to 1.85 Å and 1 O at 2.25 Å."}, "F": {"r2SCAN_energy_eV": 0.57, "is": "Ti between the sites, with a displaced Ga atom 3.1 Å from it. Nearest to the guest are 3 O at 1.81 to 1.82 Å and 1 O at 2.05 Å."}, "G": {"r2SCAN_energy_eV": 0.8, "is": "Ti between the sites. Nearest to the guest are 6 O at 1.96 to 2.17 Å."}}, "hops": [{"hop": 1, "between": ["A", "F"], "largest_moves": "Ga by 0.7 Å, O by 0.6 Å and O by 0.6 Å", "r2SCAN_energies_along_it_eV": [0.0, 0.49, 0.89, 0.72, 0.57]}, {"hop": 2, "between": ["F", "C"], "largest_moves": "Ti by 1.2 Å", "r2SCAN_energies_along_it_eV": [0.57, 0.71, 0.9, 0.62, 0.38]}, {"hop": 3, "between": ["B", "C"], "largest_moves": "O by 0.9 Å, Ti by 0.8 Å and Ga by 0.8 Å", "r2SCAN_energies_along_it_eV": [0.16, 0.68, 1.22, 0.88, 0.38], "is_the_highest": true, "its_moments_or_occupations_change_on_the_way": true}, {"hop": 4, "between": ["B", "B"], "largest_moves": "Ga by 1.2 Å, Ga by 1.2 Å and Ti by 1.2 Å", "r2SCAN_energies_along_it_eV": [0.16, 0.76, 1.11, 1.26, 1.07, 0.47, 0.16]}, {"hop": 5, "between": ["A", "G"], "largest_moves": "Ga by 1.1 Å", "r2SCAN_energies_along_it_eV": [0.0, 0.08, 0.35, 0.67, 0.74, 0.82, 0.8]}, {"hop": 6, "between": ["A", "G"], "largest_moves": "Ga by 1.0 Å and Ti by 0.9 Å", "r2SCAN_energies_along_it_eV": [0.0, 0.37, 1.09, 1.03, 0.8]}], "a_sequence_of_hops_that_repeats": [1, 2, 3, 4, 3, 2, 1, 5, 6], "at_the_highest_saddle": "Nearest to the guest are 4 O at 1.81 to 2.04 Å."}, "r2SCAN_as_relaxed_by_sites_in_the_supercell_eV": {"90": 1.32, "240": 1.25, "90, for the larger cell's form and saddle": 1.32}, "structures": {"about": "The cells are the host's r²SCAN ones. The atoms are those within 4.5 Å of the guest, in Å from it, as r²SCAN relaxed them. The saddle needn't lie beside the lowest form.", "space_group": "C2/m (12)", "conventional_cell_ang": [[12.255, 0.0, 0.0], [0.0, 3.039, 0.0], [-1.386, 0.0, 5.64]], "supercell_ang": [[13.641, 0.0, -5.64], [-2.772, 9.117, 11.281], [-2.772, -9.117, 11.281]], "lowest_form": ["Ti 0.00 0.00 0.00", "O 0.63 -1.55 -0.82", "O 0.64 1.55 -0.82", "O -1.91 0.00 0.49", "O -0.01 1.39 1.82", "O -0.01 -1.40 1.82", "O 2.24 0.00 0.86", "Ga -1.71 0.00 -1.71", "Ga 1.15 0.00 2.38", "Ga 2.57 -1.57 -0.58", "Ga 2.57 1.57 -0.58", "Ga -2.06 1.51 1.75", "Ga -2.06 -1.51 1.75", "Ga -0.45 3.01 -1.17", "Ga -0.45 -3.01 -1.17", "O 2.85 0.00 -1.69", "O -0.98 0.00 -3.32", "O -1.78 2.97 0.17", "O -1.78 -2.98 0.17", "O -2.40 0.00 2.90", "Ga 0.95 3.00 2.15", "Ga 0.95 -3.00 2.15", "O -3.21 -1.36 -1.69", "O -3.21 1.36 -1.69", "O 2.31 3.03 0.88", "O 2.31 -3.04 0.87", "Ga -3.93 0.00 -0.27", "Ga 2.32 0.00 -3.46", "O 1.35 1.53 -3.75", "O 1.35 -1.53 -3.75", "O -0.91 3.00 -2.94", "O -0.91 -3.00 -2.94", "O -3.92 1.53 0.92", "O -3.92 -1.54 0.93", "O 1.51 0.00 4.10", "Ga 4.22 0.00 1.56"], "highest_saddle": ["Ti 0.00 0.00 0.00", "O 0.04 1.55 0.94", "O 0.04 -1.55 0.94", "O -1.55 0.00 -1.04", "O 2.04 0.00 0.05", "O 0.72 -1.41 -1.80", "O 0.72 1.41 -1.80", "Ga 1.95 0.00 -1.84", "Ga 2.00 1.60 1.35", "Ga 2.00 -1.60 1.35", "O -2.16 0.00 2.00", "Ga -2.96 0.00 0.34", "Ga -1.16 -1.59 -2.45", "Ga -1.16 1.59 -2.45", "O 1.77 0.00 2.62", "Ga -1.04 3.04 0.60", "Ga -1.04 -3.04 0.60", "O -1.42 -3.01 -1.19", "O -1.42 3.01 -1.19", "O 2.27 3.02 0.08", "O 2.27 -3.02 0.08", "O -0.96 0.00 -3.68", "Ga 1.75 -3.01 -1.67", "Ga 1.75 3.01 -1.67", "Ga 0.42 0.00 3.92", "O -0.55 -1.53 3.66", "O -0.55 1.53 3.66", "O -3.75 1.66 -0.11", "O -3.75 -1.66 -0.11", "O -2.35 3.01 1.90", "O -2.35 -3.01 1.90", "Ga -2.44 1.50 3.31", "Ga -2.44 -1.50 3.31", "O 1.76 3.05 2.66", "O 1.76 -3.05 2.66", "O 3.20 0.00 -3.08"]}, "notes_on_the_results": {"doubts": ["In r²SCAN a form with the displaced host atom further from the guest, or the host further rearranged, lies up to 0.2 eV below the lowest compact form. It isn't the zero here, so the barrier may be too low by that much, or the defect may break up before it travels.", "In r²SCAN, at the highest saddle, a mostly filled level lies 0.21 eV above the host's conduction edge, so with that method's gap the defect may not hold this charge there.", "The program warned of excitonic_instability at the lowest form or on the highest hop, so an electronic state may not be the lowest.", "At the highest saddle the closed shell isn't the lowest electronic state. With opposite spins free to part, and no net moment, a single point is lower in r²SCAN by 0.05 eV; in HSE06, on r²SCAN's structure in the smaller cell, by 0.69 eV; in HSE06, at its own highest saddle in the smaller cell, by 0.61 eV. The barrier as calculated is the closed shell's, and so may be too high, though another hop, which wasn't tested, could limit its fall."]}, "warnings_in_any_run_including_those_set_aside": {"cutoff_below_recommended": "The cutoff of 420 eV is below the recommended 500 eV.", "changed_orbitals": "An atom's p, d or f electrons moved to other orbitals or atoms between two SCF runs.", "neb_electronic_states": "The barrier may be based on energies from two different electronic states.", "neb_end_point": "The last end point has a residual force of 0.814 eV/Å, so the barrier from this end point is underestimated.", "barrier_in_doubt": "The path is highest at an end point, so it has no barrier, to the accuracy of force_tolerance.", "excitonic_instability": "This calculation may have missed a lower-energy state that has a band gap or unpaired electrons.", "gap_may_close": "The band gap may be spurious or overestimated because this calculation uses exact exchange with too few k-points.", "lost_moment": "An atom or the cell lost its initial magnetic moment."}, "run_times": ["a first look at one charge, with several r²SCAN relaxations side by side, in our DFT code (91 atoms): 888 s on 16 vCPUs (AMD EPYC).", "a stretch of the search, which is many r²SCAN relaxations and elastic bands, in our DFT code, 8 runs (91 to 241 atoms): 3,048 to 6,700 s each on 16 vCPUs (AMD EPYC).", "r²SCAN single point, in our DFT code, 2 runs (91 atoms): 18 to 20 s each on 16 vCPUs (AMD EPYC).", "r²SCAN single point, at the higher cutoff and on the finer mesh, in our DFT code, 7 runs (241 atoms): 252 to 561 s each on 16 vCPUs (AMD EPYC, Intel Xeon).", "relaxations in r²SCAN and then in HSE06, in our DFT code, 2 runs (91 atoms): 120 to 144 s each on 16 vCPUs (AMD EPYC).", "elastic bands in r²SCAN and then in HSE06, with their ends' relaxations, in our DFT code, 5 runs (91 atoms): 613 to 1,185 s each on 16 vCPUs (AMD EPYC).", "HSE06 single point, in our DFT code (91 atoms): 96 s on 16 vCPUs (AMD EPYC).", "r²SCAN single points that test a closed shell against spin-polarised states, in our DFT code (241 atoms): 663 s on 16 vCPUs (AMD EPYC).", "r²SCAN and HSE06 single points that test a closed shell against spin-polarised states, in our DFT code, 2 runs (91 atoms): 486 to 531 s each on 16 vCPUs (AMD EPYC)."]}